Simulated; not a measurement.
{"formula": "MgCdGe2As4", "space_group": "I-4", "property": "self-trapping of a carrier as a small polaron", "of": {"carrier": "electron"}, "method": {"name": "r²SCAN+rVV10 supercell at one k-point, searched from several distortions in PBEsol, with the carrier's self-interaction avoided by taking its energy from an orbital of the distorted, neutral cell and its forces from a run with a twentieth of it, and corrected for the cell's size", "program": "VASP 6.6.1, with our DFT code for the permittivities, and pydefect 0.10.1 for the correction", "known_error": "In 34 cases in oxides and halides, of which only three were free holes, it agreed with measurement on whether a carrier traps itself."}, "notes": ["A starting distortion around a single atom was calculated for Ge, and for no other element.", "Only a few of the crystal's bonds and sites were distorted, so a trap elsewhere isn't ruled out."], "caution": "The crystal's structure or ground state is in some doubt; see the notes after the results.", "values": {"trapping_energy_eV": 0.0}, "structure": {"cell": {"a": 5.949, "c": 11.142}, "sites": [["Mg", "2a", 0, 0, 0], ["Cd", "2c", 0, 0.5, 0.25], ["Ge", "2b", 0, 0, 0.5], ["Ge", "2d", 0, 0.5, 0.75], ["As", "8g", 0.2232, 0.2532, 0.6232]], "relaxed_in": "r²SCAN+rVV10", "starting_structure": "a calculated one from the Open Quantum Materials Database"}, "ground_state": {"method": "r²SCAN+rVV10", "program": "our DFT code", "energy_above_hull_meV_per_atom": 6, "magnetic_order": "none"}, "notes_on_the_results": {"notes": ["The supercell has 48 atoms, and its images lie 10.9 Å apart. In that cell, at one mean-value k-point, away from Γ, VASP relaxed three starting distortions with PBEsol, in which none bound the electron, and then the likeliest of them with r²SCAN+rVV10. In r²SCAN+rVV10, at that k-point, the undistorted cell's lowest empty orbital is 60% on As, 30% on Ge and 7% on Cd, counting only what lies within spheres about the atoms, which would miss much of it if it is s-like.", "No self-trapped electron was found. Held on and around one Ge (one with 4 As neighbours), it costs 0.86 eV more than a free electron at the conduction-band bottom, and is on the verge of spreading out. So the trapping energy is given as 0. A large polaron, wider than the cell, isn't ruled out.", "The remaining notes are on the crystal's structure and ground state.", "At its size, the gap in r²SCAN+rVV10 is typically 20 to 40% too narrow, by our tests, and can be under half the real one."]}, "run_times": {"this_property": ["Our DFT code, r²SCAN single point, 2 runs (8 atoms): 10 s (4×4×4 k-mesh) and 13 s (200 k-points) on 4 vCPUs.", "Our DFT code, r²SCAN single point with band energies, 2 runs (8 atoms, 128 k-points): 9 s (bands at 3 k-points) and 23 s (bands at 97 k-points) on 4 vCPUs.", "Our DFT code, r²SCAN DFPT Γ-point phonons, permittivity and Born charges with their ground state (8 atoms, 200 k-points, further k-points of its own for the field's response): 2.7 min on 16 vCPUs (AMD EPYC).", "pydefect, finite-size charge corrections, 3 runs: 3 s each on 4 vCPUs (AMD EPYC), summing to 9 s."]}}